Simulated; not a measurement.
{"formula": "Sc3RhCu", "space_group": "Cmcm", "property": "Bader charges", "method": {"name": "r²SCAN, with Bader's analysis of the density", "program": "our DFT code", "known_error": "In our tests on over 100 crystals, our DFT code's and VASP's mean charges of an element differed by 0.01 e in the median, and by about 0.3 e at most, in perchlorates, where our DFT code's match a calculation with all the electrons."}, "notes": ["Sites are numbered by element in the order of the structure's list, and are given only where an element's atoms differ by 0.05 e or more.", "A Bader charge is not an oxidation state: in a salt it's usually smaller, and in an alloy it also counts how the atoms share the space.", "Our own script averages the atoms' charges, and gives any maximum of the density on a bond between two like atoms of a non-metal or metalloid to those atoms.", "Electrons between the atoms, as in an electride, count as an atom's unless the density has a maximum there."], "values": {"mean_charges_e": {"Sc": 1.28, "Rh": -2.37, "Cu": -1.48}, "charges_of_unlike_sites_e": {"Sc1": 1.2, "Sc2": 1.54, "Sc3": 1.11}, "mean_basin_volumes_Å3": {"Sc": 13.8, "Rh": 29.4, "Cu": 22.6}}, "structure": {"cell": {"a": 4.57, "b": 17.911, "c": 4.569}, "sites": [["Sc", "4c", 0, 0.0723, 0.25], ["Sc", "4c", 0, 0.2497, 0.25], ["Sc", "4c", 0, 0.4271, 0.25], ["Rh", "4c", 0, 0.842, 0.25], ["Cu", "4c", 0, 0.6601, 0.25]], "relaxed_in": "r²SCAN", "starting_structure": "a calculated one from the Alexandria database"}, "ground_state": {"method": "r²SCAN", "program": "our DFT code", "energy_above_hull_meV_per_atom": 47, "magnetic_order": "none"}, "run_times": {"this_property": ["Our DFT code, r²SCAN single point with Bader charges (10 atoms, 448 k-points): 50 s on 4 vCPUs (AMD EPYC)."]}}